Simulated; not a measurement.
{"formula": "Ba2CaAg3Sb4", "space_group": "P-4m2", "property": "Mössbauer parameters", "of": {"nucleus": "121Sb"}, "method": {"name": "r²SCAN+rVV10", "program": "dft", "known_error": "In our tests its isomer shifts missed 16 measured ones by 0.5 mm/s on average, and its quadrupole couplings missed 83 measured ones of various elements, three of them Sb's, by 10% in the median."}, "notes": ["The parameters are for atoms at rest. Velocities are for the γ ray of 37.13 keV. The coupling is eQVzz, for the ground level's tabulated quadrupole moment Q of −543 mb (Stone, IAEA, INDC(NDS)-0833, 2021). A site's number counts its element's sites in the structure's order.", "The isomer shift is against InSb, from the density at the nucleus by a straight line that is fitted to the measured shifts of 16 sites. In our tests that line put InSb itself at +0.47 mm/s, and not at zero. How well it ranks similar crystals hasn't been tested.", "Spin–orbit coupling is left out, which can move the gradients at and beside Sb. In our tests it moved some heavy elements' by next to nothing, and Bi's in Bi₂Se₃ by over half."], "values": {"sites": {"Sb1": {"isomer_shift_mm_per_s": -1.52, "quadrupole_coupling_mm_per_s": 13.78, "Vzz_1e21_V_per_m2": -31.4, "asymmetry": 0, "Vzz_axis": "along c"}, "Sb2": {"isomer_shift_mm_per_s": -1.54, "quadrupole_coupling_mm_per_s": 14.06, "Vzz_1e21_V_per_m2": -32.1, "asymmetry": 0, "Vzz_axis": "along c"}, "Sb3": {"isomer_shift_mm_per_s": 1.31, "quadrupole_coupling_mm_per_s": 9.07, "Vzz_1e21_V_per_m2": -20.7, "asymmetry": 0.16, "Vzz_axis": "at right angles to c"}}, "mean_isomer_shift_mm_per_s": -0.11}, "structure": {"cell": {"a": 4.884, "c": 12.038}, "sites": [["Ba", "2g", 0, 0.5, 0.2672], ["Ca", "1a", 0, 0, 0], ["Ag", "1b", 0.5, 0.5, 0], ["Ag", "2g", 0, 0.5, 0.6239], ["Sb", "1c", 0.5, 0.5, 0.5], ["Sb", "1d", 0, 0, 0.5], ["Sb", "2g", 0, 0.5, 0.8524]], "relaxed_in": "r²SCAN+rVV10", "starting_structure": "a calculated one from the Alexandria database"}, "ground_state": {"method": "r²SCAN+rVV10", "program": "dft", "energy_above_hull_meV_per_atom": 47, "magnetic_order": "none"}, "notes_on_the_results": {"notes": ["By Löwdin's projections, Sb1's valence shell holds 1.73 s and 3.63 p electrons, of which the p orbital along the axis of Vzz holds 1.42 electrons, and the two across it 1.10 each on average; Sb2's valence shell holds 1.73 s and 3.62 p electrons, of which the p orbital along the axis of Vzz holds 1.42 electrons, and the two across it 1.10 each on average; Sb3's valence shell holds 1.58 s and 4.12 p electrons, of which the p orbital along the axis of Vzz holds 1.45 electrons, and the two across it 1.34 each on average. These counts move charge from anions to cations, so they compare only between sites with like neighbours, and to about 0.03 electron. In our tests such counts followed large changes of a gradient, but not always those of about 10%. In a few test crystals an s electron was worth about −19 mm/s of shift, and a p electron +1."]}, "run_times": {"this_property": ["r²SCAN+rVV10 single point with electric field gradients, 2 runs (10 atoms): 17 s (648 k-points) and 31 s (1,440 k-points) on 16 vCPUs (AMD EPYC).", "r²SCAN+rVV10 single point (10 atoms, 294 k-points): 59 s on 4 vCPUs (AMD EPYC).", "Together these used 17 vCPU-minutes."]}}